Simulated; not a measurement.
{"property": "XPS core-level shifts at a defect", "host": "β-Ga₂O₃", "formula": "Ga2O3", "space_group": "C2/m", "defect": "an interstitial O next to an interstitial O", "symbol": "O_i–O_i(0)", "charge": 0, "series": ["Core-level shifts of the host's atoms around native defects in β-Ga₂O₃"], "method": "Every value is calculated by DFT, and not measured, in the plane-wave PAW program VASP 6.6.1. The cell has 170 sites, on a lattice from r²SCAN in our DFT code, with one mean-value k-point, a cutoff of 410 eV, a finer grid for the density than usual and the PAW files Ga_d_GW and O. The start is the lowest state of this charge in an earlier search of many sites, shapes and spins, in r²SCAN and HSE06. Its relaxation is in the meta-GGA r²SCAN, as a closed shell. That state's bonds, charges and core levels are used to choose at most three atoms, within 5.5 Å of the defect. On that structure, r²SCAN, the screened hybrid HSE06 and the GGA PBEsol give each one's binding energy as the difference of two total energies (ΔSCF), without and with a whole core hole. Its electron leaves the cell, the valence electrons relax, and the atoms and the other core electrons are held. The hole has no spin, and there is no spin–orbit coupling. Such an energy holds a constant of the PAW file, so only its shift is given, from a reference in the same supercell. Our own code aligns each cell with the perfect one by its far atoms' core levels, and takes out the potential of a charged defect's images, as Kumagai and Oba's point charges (Phys. Rev. B 89, 195205) in the crystal's calculated static permittivity. Bader charges are from critic2, with the smooth valence density summed in the whole density's basins, so they can differ from all-electron ones. The warm-ups start from neutral atoms' density, which in a charged cell draws a harmless warning from VASP's mixer (BRMIX).", "definitions": "A positive shift is to a higher binding energy. It's that between two peaks of one sample, with one Fermi level, in the limit of few defects. A defect that moves the Fermi level also moves all the peaks together, which isn't counted. A charged defect's own potential is counted, with no screening by free carriers or by a nearby defect of the other sign. The initial-state part is from the Kohn–Sham core level in the ground state, and the screening part is the rest, which is negative where the electrons screen the hole better than at the reference. The final state is the one that an SCF with a closed shell reached, and there are no satellites, widths or intensities. Few atoms lie beside a dilute defect, so a shift doesn't show that its peak could be seen. A small v is a vacancy.", "lab_check": "This method missed its lab check, whose mark was a mean miss of 25%. On 36 shifts of a host's atom with one or two known bonds changed, r²SCAN's mean miss was 0.63 eV, or 56% of the measured shifts' mean size (59% in HSE06 and 52% in PBEsol). Of the 34 that were measured at 0.3 eV or more, it gave 33 the right sign and 1 almost no shift, but it gave the smaller shift of Si–H in silicon the wrong sign. All are lines of O, C, Si, Ge or As, so no metal's line was checked, and none was measured at a lone defect in a bulk crystal. They are of the same bond at a surface, at an interface or in a film, where its strain, screening and charge differ. Our shift was too large in 13 of the 14 where our defect was charged (mostly O–H), and too small in 15 of the 22 where it was neutral. On 6 shifts between two forms of a guest, mostly in heavily doped or implanted samples, r²SCAN's mean miss was 2.55 eV (89%), with every sign right. Most of that miss is from two shifts in SiO₂ between forms of opposite charge, which it made about 2.5 times too large.", "known_error": "In our tests in r²SCAN, a cell about twice as large moved 35 shifts at 16 charged defects by a mean 0.02 eV (1.5% of their mean size) and at most 0.08, and 12 shifts at 6 neutral ones by a mean 0.04 eV (6%) and at most 0.15, at a deep defect in silicon. A cutoff of 600 eV with harder PAW files for the light elements moved 20 shifts by a mean 0.01 eV (0.7%). Like atoms' core levels in the perfect cells differ by up to 0.04 eV, and mostly by under 0.01, so a shift of under 0.1 eV means little. Searching 61 defects again, with three times the random moves, found a lower state at 7 of their 183 stable charges (4%).", "lines": [{"line": "O 1s", "atom": "O2", "which": "part of the defect itself, on no site of O's own or sharing one", "neighbours_in_r²SCAN": "1 O at 1.47 Å and 1 Ga at 1.89 Å", "Bader_charge_in_r²SCAN_e": -0.66, "against": "the mean line of O's sites in the perfect crystal", "shift_eV": {"r²SCAN": 1.23, "HSE06": 1.38, "PBEsol": 1.14}, "agreement_between_methods": "The three methods agree on the sign. They span 0.24 eV, or 19% of their mean size.", "parts_in_r²SCAN_eV": {"initial_state": 1.15, "screening": 0.08}, "alignment_and_images_included_in_r²SCAN_eV": 0.07, "reference_sites_in_r²SCAN": [{"share": 0.33, "neighbours": "4 Ga at 1.87 to 2.08 Å", "Bader_charge_e": -1.31, "shift_from_the_mean_eV": 0.1}, {"share": 0.33, "neighbours": "3 Ga at 1.84 to 1.94 Å", "Bader_charge_e": -1.3, "shift_from_the_mean_eV": 0.12}, {"share": 0.33, "neighbours": "3 Ga at 1.84 to 1.94 Å", "Bader_charge_e": -1.3, "shift_from_the_mean_eV": -0.22}]}, {"line": "O 1s", "atom": "O3", "which": "of the O at and around the defect, the one with the largest initial-state shift, which is bonded to the defect's own O", "neighbours_in_r²SCAN": "1 O at 1.47 Å and 3 Ga at 1.93 to 2.24 Å", "Bader_charge_in_r²SCAN_e": -0.76, "against": "the line of O on the same kind of site in the perfect crystal", "shift_eV": {"r²SCAN": 1.82, "HSE06": 1.92, "PBEsol": 1.77}, "shift_from_the_mean_line_of_all_its_sites_eV": {"r²SCAN": 1.6, "HSE06": 1.69, "PBEsol": 1.55}, "agreement_between_methods": "The three methods agree on the sign. They span 0.15 eV, or 8% of their mean size.", "parts_in_r²SCAN_eV": {"initial_state": 1.8, "screening": 0.02}, "alignment_and_images_included_in_r²SCAN_eV": 0.07, "reference_sites_in_r²SCAN": [{"share": 0.33, "neighbours": "4 Ga at 1.87 to 2.08 Å", "Bader_charge_e": -1.31, "shift_from_the_mean_eV": 0.1}, {"share": 0.33, "neighbours": "3 Ga at 1.84 to 1.94 Å", "Bader_charge_e": -1.3, "shift_from_the_mean_eV": 0.12}, {"is_this_atom's": true, "share": 0.33, "neighbours": "3 Ga at 1.84 to 1.94 Å", "Bader_charge_e": -1.3, "shift_from_the_mean_eV": -0.22}]}, {"line": "O 1s", "atom": "O9", "which": "of the O at and around the defect, the one with the largest negative initial-state shift, which is on or near a site of its own, 2.5 Å from the nearest part of the defect", "neighbours_in_r²SCAN": "3 Ga at 1.84 to 1.90 Å", "Bader_charge_in_r²SCAN_e": -1.27, "against": "the line of O on the same kind of site in the perfect crystal", "shift_eV": {"r²SCAN": -0.48, "HSE06": -0.48, "PBEsol": -0.43}, "shift_from_the_mean_line_of_all_its_sites_eV": {"r²SCAN": -0.7, "HSE06": -0.71, "PBEsol": -0.65}, "agreement_between_methods": "The three methods agree on the sign. They span 0.05 eV, or 11% of their mean size.", "parts_in_r²SCAN_eV": {"initial_state": -0.51, "screening": 0.03}, "alignment_and_images_included_in_r²SCAN_eV": 0.07, "reference_sites_in_r²SCAN": [{"share": 0.33, "neighbours": "4 Ga at 1.87 to 2.08 Å", "Bader_charge_e": -1.31, "shift_from_the_mean_eV": 0.1}, {"share": 0.33, "neighbours": "3 Ga at 1.84 to 1.94 Å", "Bader_charge_e": -1.3, "shift_from_the_mean_eV": 0.12}, {"is_this_atom's": true, "share": 0.33, "neighbours": "3 Ga at 1.84 to 1.94 Å", "Bader_charge_e": -1.3, "shift_from_the_mean_eV": -0.22}]}], "structure_in_r²SCAN": {"shape": "One O lies 0.97 Å from a 3-fold site of O, with 1 O at 1.47 Å and 1 Ga at 1.89 Å. One O lies 0.97 Å from a 3-fold site of O, with 1 O at 1.47 Å and 1 Ga at 1.89 Å. Those two atoms are 2.88 Å apart. The site of O that holds O and O is of kind 3 of 3, which has 3 Ga at 1.84 to 1.94 Å in the perfect crystal. The site of O that holds O and O is of kind 3 of 3, which has 3 Ga at 1.84 to 1.94 Å in the perfect crystal.", "largest_force_eV_per_Å": 0.04, "triplet_above_the_closed_shell_at_this_structure_and_k_point_eV": 3.35, "nearest_and_most_shifted_atoms": {"columns": "atom, x, y and z (Å from the defect's middle), Bader charge (e), and initial-state shift (eV; Ga 2p and O 1s) from its own site in the perfect crystal, or for one of the defect's own atoms from its reference", "rows": ["O1 -0.002 1.441 -0.004 -0.66 +1.15", "O2 0.003 -1.441 0.004 -0.66 +1.15", "O3 -1.250 1.469 0.771 -0.76 +1.80", "O4 -1.247 -1.531 0.772 -0.76 +1.80", "Ga5 -1.205 1.498 -1.465 +1.93 +0.12", "Ga6 -1.200 -1.518 -1.457 +1.94 +0.12", "Ga7 1.827 -0.037 0.925 +1.95 -0.17", "O8 1.716 3.040 -0.841 -1.29 -0.31", "O9 1.850 -0.030 -0.914 -1.27 -0.51", "O10 1.700 -3.098 -0.830 -1.29 -0.29", "Ga11 1.955 2.972 0.976 +1.92 -0.10", "Ga12 1.968 -3.043 0.988 +1.92 -0.09", "O13 0.119 1.491 -2.749 -1.31 -0.09", "O14 0.118 -1.533 -2.747 -1.31 -0.10", "Ga15 -1.274 3.112 1.784 +1.99 +0.13", "Ga16 -1.273 -3.171 1.794 +1.99 +0.11", "O17 2.931 1.444 1.298 -1.30 -0.28"]}, "primitive_cell_Å": ["0.0000 3.0398 0.0000", "-1.3888 0.0000 5.6410", "6.1283 -1.5199 0.0022"], "supercell_matrix": [[-2, -2, -1], [-4, 1, 0], [1, -1, -2]], "nearest_image_Å": 12.6}, "run_times": ["r²SCAN relaxation in VASP, with core levels and a triplet's single point (172 atoms): 3,375 s on 16 vCPUs (AMD EPYC).", "r²SCAN relaxation of the perfect cell in VASP, with core levels (170 atoms): 1,010 s on 16 vCPUs (AMD EPYC).", "r²SCAN single point in VASP, and its Bader charges in critic2, 2 runs (170 to 172 atoms): 614 to 951 s each on 16 vCPUs (AMD EPYC).", "r²SCAN single points without a core hole and with each, in VASP, from a semilocal warm-up, 2 runs (170 to 172 atoms): 1,488 to 1,597 s each on 16 vCPUs (AMD EPYC).", "HSE06 single point without a core hole, in VASP, from a semilocal warm-up, 2 runs (170 to 172 atoms): 2,408 to 2,752 s each on 16 vCPUs (AMD EPYC).", "HSE06 single point with a core hole, in VASP, from a semilocal warm-up, 6 runs (170 to 172 atoms): 2,647 to 3,539 s each on 16 vCPUs (AMD EPYC, Intel Xeon).", "PBEsol single points without a core hole and with each, in VASP, from a semilocal warm-up, 2 runs (170 to 172 atoms): 742 to 903 s each on 16 vCPUs (AMD EPYC).", "PBEsol single point without a core hole, in VASP, from a semilocal warm-up (170 atoms): 371 s on 16 vCPUs (AMD EPYC)."]}